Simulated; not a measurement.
{"formula": "AgGeF5", "space_group": "C2/c", "property": "lattice thermal conductivity", "of": {"temperature_K": 300}, "method": {"name": "harmonic phonons by finite displacements in r²SCAN", "program": "Our DFT code for the forces and phonopy 4.13 for the interpolation, with our own scripts for the force constants and sums", "known_error": "In our tests of r²SCAN, 11 of 136 crystals with a measured structure had an imaginary mode, and in 7 crystals whose lowest mode was at 20i to 73i cm⁻¹, VASP's lay within 9 cm⁻¹ of it."}, "notes": ["Wavevectors q are in the reciprocal axes of the conventional cell.", "The remaining notes are on the crystal's structure and ground state.", "r²SCAN puts Cu's and Ag's filled d levels too high, so such a compound's gap is typically 1 to 2 eV too narrow, and can close."], "caution": "The crystal's structure or ground state is in some doubt; see the notes after the results.", "values": {"conductivity_W_per_m_K": null}, "structure": {"cell": {"a": 8.725, "b": 6.574, "c": 7.499, "beta": 112.76}, "sites": [["Ag", "4e", 0, 0.478, 0.25], ["Ge", "4a", 0, 0, 0], ["F", "4e", 0, 0.05, 0.25], ["F", "8f", 0.0641, 0.2564, 0.9979], ["F", "8f", 0.2082, 0.0794, 0.6059]], "relaxed_in": "r²SCAN", "starting_structure": "a calculated one from the Alexandria database"}, "ground_state": {"method": "r²SCAN", "program": "our DFT code", "energy_above_hull_meV_per_atom": 18, "magnetic_order": "none"}, "notes_on_the_results": {"notes": ["No conductivity was calculated, since the Boltzmann equation needs every phonon to be real.", "There are imaginary modes at 5 of the 6 wavevectors that were calculated. The lowest calculated mode is 43i cm⁻¹ at the zone-boundary point q = (1, 0, 0). It has 97% of its kinetic energy on F. F moves furthest. So the crystal would distort at 0 K, unless zero-point motion prevents it. Heat can make such a structure stable, which harmonic phonons can't show.", "The remaining notes are on the crystal's structure and ground state.", "The crystal lies 18 meV per atom above another structure of this formula, one from Alexandria in space group C2/c too but with its atoms arranged differently."]}, "run_times": {"this_property": ["Our DFT code, r²SCAN single point, 27 runs (14 atoms, 96 k-points): 20 to 41 s each on 4 vCPUs (Intel Xeon), summing to 15 min.", "Our DFT code, r²SCAN single point, 81 runs (28 atoms, 48 k-points): 7 to 42 s each on 16 vCPUs, summing to 31 min.", "Our DFT code, r²SCAN DFPT permittivity and Born charges with their ground state (14 atoms, 75 k-points, further k-points of its own for the field's response): 41 s on 16 vCPUs (Intel Xeon).", "phonopy, phonon spectrum and thermal properties from given force constants (14 atoms): 4 s on 4 vCPUs (AMD EPYC).", "phonopy, phonon density of states from given force constants (14 atoms): 3 s on 4 vCPUs (AMD EPYC).", "Together these used 9.5 vCPU-hours."]}}